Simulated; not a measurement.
{"formula": "AgInTeSe", "space_group": "Cc", "property": "point defect", "of": {"defect": "Te vacancy"}, "method": {"name": "r²SCAN+rVV10 supercell at one k-point, searched from several starting structures in PBEsol, corrected for its size, and set against HSE06's band edges", "program": "VASP 6.6.1, with our DFT code for the band edges and the permittivity, and pydefect 0.10.1 for the correction", "known_error": "Seven anion vacancies' levels were 0.6 eV from measured ones on average; formation energies were 0.5 eV off for Schottky and Frenkel pairs, nearly all in halides, and a like calculation of neutral oxygen vacancies was 0.8 eV off."}, "notes": ["The remaining notes are on the crystal's structure and ground state.", "r²SCAN+rVV10 puts Cu's and Ag's filled d levels too high, so such a compound's gap is typically 0.6 to 1.1 eV too narrow, and can close.", "With spin–orbit coupling a gap in r²SCAN+rVV10 is usually too narrow, so it needn't be nearer the real one than the gap without."], "caution": "Some of these results are doubtful; see the notes after them.", "structure": {"cell": {"a": 8.888, "b": 8.899, "c": 7.527, "beta": 125.23}, "sites": [["Ag", "4a", 0, 0.1396, 0], ["In", "4a", 0.0198, 0.383, 0.4984], ["Te", "4a", 0.135, 0.1214, 0.7482], ["Se", "4a", 0.1362, 0.3796, 0.2495]], "relaxed_in": "r²SCAN+rVV10", "starting_structure": "a calculated one from the Open Quantum Materials Database"}, "values": {"host_band_gap_eV": 0.92, "stable_charges": [2, 0], "transition_levels": [{"charges": "+2/0", "above_valence_band_eV": 0.09, "below_conduction_band_eV": 0.83}], "formation_energy_with_fermi_level_at_valence_band_top_eV": {"+2": 1.54, "+1": 2.31, "0": 1.72, "-1": 3.0, "-2": 3.85}, "formation_energy_with_fermi_level_in_mid_gap_eV": 1.72, "growth_for_these_energies": {"favours_the_defect": "most", "chemical_potentials_from_elements_at_0_K_eV": {"Te": -0.24}, "in_equilibrium_with": ["the phases into which the crystal would decompose, in its place", "elemental Ag", "solid Ag₂Te from the Materials Project"]}, "opposite_growth": {"chemical_potentials_from_elements_at_0_K_eV": {"Te": 0.0}, "in_equilibrium_with": ["the phases into which the crystal would decompose, in its place", "elemental Te"], "adds_to_formation_energy_eV": 0.24}}, "ground_state": {"method": "r²SCAN+rVV10", "program": "our DFT code", "energy_above_hull_meV_per_atom": 7, "magnetic_order": "none"}, "notes_on_the_results": {"notes": ["Charges from +2 to −2 were calculated, in a supercell of 48 atoms whose images lie 11.7 Å apart. There, at one mean-value k-point, away from Γ, VASP relaxed 13 defect structures with PBEsol, and then, with r²SCAN+rVV10, the best at each charge that the defect held. A relaxation stops, often at its first step in the second functional, once it is predicted to gain under 4 meV more in the first or 8 meV in the second, and that gain is counted. One that runs out of steps may have up to 50 meV left. The size correction (after Kumagai and Oba) uses a static permittivity of 10.3 to 11.2 by axis, from our DFT code's perturbation theory with r²SCAN. That functional gives this crystal a direct gap of only 0.48 eV, so the permittivity is a rough one, from a coarse k-mesh that avoids the points of high symmetry.", "Aligned by the mean electrostatic potential, HSE06's valence-band top lies 0.29 eV below r²SCAN+rVV10's, and its conduction-band bottom 0.20 eV above r²SCAN+rVV10's, whose gap is 0.43 eV with the supercell's settings. These values leave out spin–orbit coupling, which narrows the ground state's gap by 0.10 eV. Unless it is said below, a deep level stays put while those edges move, so its depth changes by that edge's shift.", "The level (+2/0) takes more than one electron at once (negative U), and there the charge +1 lies 0.68 eV higher. No negative state was found to be stable in the gap (though the crossing (0/−2) lies only 0.14 eV inside the conduction band).", "At a charge of +2, its 2 nearest Ag (at first 2.78 Å away) move about 0.55 Å outwards, and its 2 nearest In (at first 2.79 Å away) move about 0.85 Å outwards. At a charge of 0, its 2 nearest Ag (at first 2.78 Å away) move about 0.55 Å outwards, and its 2 nearest In (at first 2.79 Å away) move about 0.55 Å inwards.", "At a charge of −2 it or the atoms near it can rearrange, but the best such structure that was found misses being stable by 0.29 eV where it comes nearest: one Ag atom nearby moves 1.3 Å towards the site, and then has 2 In at 2.83 to 3.08 Å, 1 Ag at 2.84 Å, 1 Te at 2.98 Å and 2 Se at 3.10 Å, while one other Ag atom moves 1.0 Å towards the site.", "These energies put the crystal 7 meV per atom above its competing phases of other formulas, which is within the functional's error, so it is taken as level with them, which narrows the chemical potentials' range or fixes them.", "That near the valence-band top, and at so high a charge, (+2/0) may not lie in the gap at all, given the error of the correction for the cell's size.", "The level (+2/0) lies inside r²SCAN's own valence band, and would leave the gap if it moved with that edge to HSE06's. Only the nearest neighbours are listed, so longer bonds may be left out."]}, "run_times": {"this_property": ["Our DFT code, r²SCAN single point, 2 runs (8 atoms): 12 s (36 k-points) and 30 s (180 k-points) on 4 vCPUs (AMD EPYC).", "Our DFT code, r²SCAN single point with band energies (8 atoms, 100 k-points, bands at 146 k-points): 18 s on 16 vCPUs (AMD EPYC).", "Our DFT code, r²SCAN single point with band energies (8 atoms, 100 k-points, bands at 5 k-points): 19 s on 4 vCPUs (AMD EPYC).", "Our DFT code, HSE06 single point with band energies (8 atoms, 75 k-points, bands at 1 k-point): 2.7 min on 16 vCPUs (AMD EPYC).", "Our DFT code, HSE06 single point (8 atoms, 75 k-points): 2.3 min on 16 vCPUs (AMD EPYC).", "Our DFT code, r²SCAN single point with band energies (8 atoms, 75 k-points, bands at 4 k-points): 14 s on 4 vCPUs (AMD EPYC).", "Our DFT code, r²SCAN DFPT permittivity and Born charges with their ground state (8 atoms, 32 k-points): 2.3 min on 16 vCPUs (AMD EPYC).", "Our DFT code, r²SCAN DFPT Γ-point phonons with their ground state (8 atoms, 32 k-points): 12 min on 16 vCPUs (AMD EPYC).", "pydefect, finite-size charge corrections, 17 runs: 2 to 3 s each on 4 vCPUs (AMD EPYC), summing to 35 s.", "Its runs, timed or not, include those on the perfect crystal, and any on an element, but not those behind its hull of competing phases."]}}